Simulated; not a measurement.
{"formula": "Y4RuPd", "space_group": "C2/c", "property": "Bader charges", "method": {"name": "r²SCAN, with Bader's analysis of the density", "program": "our DFT code", "known_error": "In our tests on over 100 crystals, our DFT code's and VASP's mean charges of an element differed by 0.01 e in the median, and by about 0.3 e at most, in perchlorates, where our DFT code's match a calculation with all the electrons."}, "notes": ["Sites are numbered by element in the order of the structure's list, and are given only where an element's atoms differ by 0.05 e or more.", "A Bader charge is not an oxidation state: in a salt it's usually smaller, and in an alloy it also counts how the atoms share the space.", "Our own script averages the atoms' charges, and gives any maximum of the density on a bond between two like atoms of a non-metal or metalloid to those atoms.", "Electrons between the atoms, as in an electride, count as an atom's unless the density has a maximum there."], "caution": "The crystal's structure or ground state is in some doubt; see the notes after the results.", "structure": {"cell": {"a": 8.307, "b": 12.066, "c": 6.33, "beta": 103.98}, "sites": [["Y", "8f", 0.0977, 0.1741, 0.0315], ["Y", "8f", 0.1945, 0.4247, 0.4376], ["Ru", "4e", 0, 0.0016, 0.25], ["Pd", "4e", 0, 0.6275, 0.25]], "relaxed_in": "r²SCAN", "starting_structure": "a calculated one from the Alexandria database"}, "values": {"mean_charges_e": {"Y": 1.25, "Ru": -2.43, "Pd": -2.56}, "charges_of_unlike_sites_e": {"Y1": 1.13, "Y2": 1.36}, "mean_basin_volumes_Å3": {"Y": 20.7, "Ru": 32.0, "Pd": 39.3}}, "ground_state": {"method": "r²SCAN", "program": "our DFT code", "energy_above_hull_meV_per_atom": 31, "magnetic_order": "ferromagnetic", "kind_of_order_is_decided_in_this_method": false}, "notes_on_the_results": {"notes": ["The remaining notes are on the crystal's structure and ground state.", "The magnetic order is undecided, since the lowest states are too close to rank with confidence. DFT often gives a metal weak moments that the real one lacks, so this one's may not be real."]}, "run_times": {"this_property": ["Our DFT code, r²SCAN single point with Bader charges (12 atoms, 288 k-points, spin-polarised): 2.2 min on 16 vCPUs (Intel Xeon)."]}}